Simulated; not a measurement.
{"formula": "FeTe2", "space_group": "Pa-3", "property": "phonon-limited electrical resistivity", "method": {"name": "An attempt at harmonic phonons and their coupling to each spin's electrons by linear response in PBEsol, without spin–orbit coupling", "program": "dft", "known_error": "It leaves out magnons and disorder of the spins, and in our tests it gave 0.24 to 0.79 times the measured resistivities of seven magnets that are ordered at 300 K, and Fe's current a polarisation of 21%, against 77% measured in a film (arXiv:2412.20531)."}, "notes": ["It's in PBEsol since we don't run r²SCAN's linear response on magnets.", "The remaining notes are on the crystal's structure and ground state.", "r²SCAN can give a metal moments that are too large, or that the real one lacks, and can choose the wrong order."], "caution": "The crystal's structure or ground state is in some doubt; see the notes after the results.", "structure": {"cell": {"a": 6.667}, "sites": [["Fe", "4a", 0, 0, 0], ["Te", "8c", 0.3775, 0.3775, 0.3775]], "relaxed_in": "r²SCAN", "starting_structure": "a calculated one from the Materials Project"}, "values": {"resistivity_300K_microohm_cm": null}, "ground_state": {"method": "r²SCAN", "program": "dft", "energy_above_hull_meV_per_atom": 47, "magnetic_order": "antiferromagnetic"}, "notes_on_the_results": {"notes": ["No value is given. PBEsol loses its moments, so the response would be of another state than the ground state's. Either state may be the real one.", "The remaining notes are on the crystal's structure and ground state.", "Another structure of this formula, one from the Materials Project in space group Pnnm, lies 23 meV per atom below the crystal.", "In its magnetic order, a distortion strains the crystal by up to 0.4% and shifts atoms by up to 0.03 Å, which is averaged out in the structure that is given."]}, "run_times": {"this_property": ["PBEsol single point (12 atoms, 36 k-points, spin-polarised): 12 s on 4 vCPUs (AMD EPYC).", "PBEsol single point (12 atoms, 360 k-points, spin-polarised): 18 s on 16 vCPUs (AMD EPYC).", "PBEsol relaxation, 3 runs (12 atoms): from 10 s (150 k-points, 5 steps) to 33 s (128 k-points, spin-polarised, 9 steps) on 16 vCPUs (AMD EPYC), summing to 59 s.", "Together these used 21 vCPU-minutes."]}}